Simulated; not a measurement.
{"formula": "AgNi2VSe4", "space_group": "P-42m", "property": "band gap", "method": {"name": "HSE06, without phonons or spin–orbit coupling", "program": "dft", "known_error": "In our tests on 44 magnetic insulators of 3d metals, HSE06 missed the measured gap, mostly an edge of absorption, by 0.7 eV on average, and was usually too wide."}, "notes": ["Whether the gap is direct is judged in the zone of the magnetic cell, which is twice as large as the crystal's primitive cell and folds its bands.", "HSE06 can open a false gap in a magnetic chalcogenide, pnictide or intermetallic compound of V, Cr, Fe, Co or Ni that is really a metal, or make a real gap far too wide: in one of our tests three times the measured one.", "The remaining notes are on the crystal's structure and ground state.", "Without a U, r²SCAN can turn an insulating sulfide or selenide with moments into a metal, as r²SCAN did GaV₄S₈ in our tests, though most such metals had no gap in HSE06 either.", "r²SCAN can give a metal moments that are too large, or that the real one lacks, and can choose the wrong order."], "values": {"band_gap_eV": 1.2, "gap_type": "indirect", "least_direct_gap_eV": 1.48, "sizes_of_the_largest_moments_within_atomic_spheres_μB": {"Ni": 0.97, "V": 0.48}}, "structure": {"cell": {"a": 5.559, "c": 5.961}, "sites": [["Ag", "1a", 0, 0, 0], ["Ni", "2f", 0.5, 0, 0.5], ["V", "1c", 0, 0, 0.5], ["Se", "4n", 0.2532, 0.2532, 0.289]], "relaxed_in": "r²SCAN", "starting_structure": "a calculated one from the Open Quantum Materials Database"}, "ground_state": {"method": "r²SCAN", "program": "dft", "energy_above_hull_meV_per_atom": 32, "band_gap_eV": 0.0, "magnetic_order": "antiferromagnetic"}, "notes_on_the_results": {"notes": ["The structure was relaxed as a metal's, since r²SCAN leaves it no gap."]}, "run_times": {"this_property": ["HSE06 single point with band energies, 2 runs (16 atoms, 75 k-points, spin-polarised): 92 s (bands at 7 k-points) and 2.2 min (bands at 5 k-points) on 32 vCPUs (AMD EPYC)."]}}